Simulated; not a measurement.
{"formula": "Mo2SeS3", "space_group": "P3m1", "property": "Seebeck coefficient against doping and temperature", "of": {"carriers": "holes"}, "method": {"name": "Boltzmann equation at a constant relaxation time, on HSE06's bands with spin–orbit coupling, as our own script fitted them to its levels and r²SCAN's", "program": "The DFT code and BoltzTraP2 26.3.1", "known_error": "In our tests on 16 doped crystals with gaps under 1 eV in r²SCAN, it missed 66 measured coefficients by 20 μV/K in the median, and nine in ten by under 70. Our checks add no k-points between the lines that a note describes, so a value can occasionally be off by several times what they show, above all where many bands cross near an edge, as in a supercell."}, "notes": ["Each mass is that of one parabolic band with as many holes and the same conductivity or Seebeck coefficient.", "While one sign of carrier conducts, the coefficient depends on how the relaxation time changes with energy, and not on its length. The second set of values has scattering in proportion to the density of states, which in doped crystals missed measurements by more, nearly always falling short, and sometimes had the wrong sign.", "Doping only moves the Fermi level in the static crystal's bands, which is crude at 10²¹ per cm³. Phonon drag and polarons are left out, and whether the crystal can be so doped or so heated isn't calculated."], "caution": "Some of these results are doubtful; see the notes after them.", "values": {"net_doping_per_cm3": [1e+18, 1e+19, 1e+20, 1e+21], "seebeck_coefficient_microvolt_per_K": {"300 K": [460, 265, 98, 32], "600 K": [547, 350, 164, 63], "900 K": [586, 404, 215, 94]}, "seebeck_coefficient_with_scattering_by_density_of_states_microvolt_per_K": {"300 K": [413, 220, 63, 3], "600 K": [499, 303, 124, 8], "900 K": [542, 353, 166, 21]}, "seebeck_coefficient_by_axis_microvolt_per_K": {"a": {"300 K": [463, 269, 105, 31], "600 K": [557, 360, 175, 60], "900 K": [596, 415, 225, 90]}, "c": {"300 K": [450, 254, 74, 99], "600 K": [507, 308, 108, 153], "900 K": [537, 342, 145, 168]}}, "conductivity_over_relaxation_time_1e18_per_ohm_m_s": {"300 K": [0.036, 0.36, 3.4, 25], "600 K": [0.033, 0.33, 3.1, 25], "900 K": [0.031, 0.31, 2.9, 25]}, "conductivity_over_relaxation_time_by_axis_1e18_per_ohm_m_s": {"a": {"300 K": [0.041, 0.41, 4.0, 37], "600 K": [0.04, 0.4, 3.9, 36], "900 K": [0.04, 0.39, 3.8, 35]}, "c": {"300 K": [0.025, 0.25, 2.1, 1.2], "600 K": [0.019, 0.19, 1.5, 2.7], "900 K": [0.014, 0.14, 1.1, 4.0]}}, "undoped_seebeck_coefficient_microvolt_per_K": {"600 K": -192, "900 K": -140}, "undoped_seebeck_coefficient_with_scattering_by_density_of_states_microvolt_per_K": {"600 K": 166, "900 K": 112}, "undoped_seebeck_coefficient_by_axis_microvolt_per_K": {"a": {"600 K": -304, "900 K": -185}, "c": {"600 K": 964, "900 K": 338}}, "undoped_conductivity_over_relaxation_time_1e18_per_ohm_m_s": {"600 K": 8.3e-05, "900 K": 0.0059}, "undoped_conductivity_over_relaxation_time_by_axis_1e18_per_ohm_m_s": {"a": {"600 K": 0.00011, "900 K": 0.0081}, "c": {"600 K": 2.2e-05, "900 K": 0.0015}}, "undoped_carriers_of_each_sign_per_cm3": {"600 K": 1100000000000000.0, "900 K": 8.3e+16}, "fermi_level_below_the_valence_band_top_eV": {"300 K": [-0.07, -0.01, 0.09, 0.42], "600 K": [-0.2, -0.08, 0.07, 0.41], "900 K": [-0.35, -0.17, 0.03, 0.39]}, "conductivity_mass_in_electron_masses": {"300 K": [0.78, 0.79, 0.83, 1.1], "600 K": [0.85, 0.85, 0.9, 1.1], "900 K": [0.92, 0.92, 0.96, 1.1]}, "seebeck_mass_in_electron_masses": {"300 K": [0.77, 0.77, 0.76, 1.1], "600 K": [0.76, 0.76, 0.75, 1.1], "900 K": [0.77, 0.77, 0.78, 1.1]}, "highest_power_factor_over_relaxation_time_1e10_W_per_m_K2_s": {"300 K": 3.5, "600 K": 10, "900 K": 22}, "doping_at_that_power_factor_per_cm3": {"300 K": 5e+19, "600 K": 1e+21, "900 K": 1e+21}, "seebeck_coefficient_at_that_power_factor_microvolt_per_K": {"300 K": 140, "600 K": 63, "900 K": 94}, "with_a_coefficient_of_at_least_100_microvolt_per_K": {"highest_power_factor_over_relaxation_time_1e10_W_per_m_K2_s": {"600 K": 8.5, "900 K": 19}, "doping_at_that_power_factor_per_cm3": {"600 K": 1e+20, "900 K": 8e+20}, "seebeck_coefficient_at_that_power_factor_microvolt_per_K": {"600 K": 150, "900 K": 100}}, "gap_of_these_bands_eV": 1.16}, "structure": {"cell": {"a": 3.205, "c": 12.595}, "sites": [["Mo", "1a", 0, 0, 0], ["Mo", "1b", "1/3", "2/3", 0.4899], ["Se", "1a", 0, 0, 0.6252], ["S", "1a", 0, 0, 0.3682], ["S", "1b", "1/3", "2/3", 0.1228], ["S", "1b", "1/3", "2/3", 0.8773]], "relaxed_in": "r²SCAN+rVV10", "starting_structure": "a calculated one from the Materials Project"}, "ground_state": {"method": "r²SCAN+rVV10", "program": "dft", "energy_above_hull_meV_per_atom": 7, "magnetic_order": "none"}, "notes_on_the_results": {"notes": ["The bands are r²SCAN's, corrected by a fit to HSE06's own levels at 50 k-points. Near the edges the fit misses a point that is left out of it by about 5 meV, on average.", "The bands have a gap of 1.16 eV, against a gap of 0.80 eV in r²SCAN with spin–orbit coupling.", "The sums count the calculated bands' states within 1.2 eV of the band edges, with BoltzTraP2's limit on the Fermi function's argument (fd._FD_XMAX) set to 60. For the second set, our script finds the mean squared velocity at each energy in bins of 0.005 meV, on up to eight randomly shifted k-meshes.", "BoltzTraP2 interpolated the bands from 296 k-points that symmetry leaves distinct, and misses further points near the edges by about 6 meV. The crystal's lattice planes lie up to 12.6 Å apart, so each k-point near a band edge was put on a line of 12 across the zone, at right angles to those planes. As a check, the sums were repeated with lines of half as many, and with a Fourier series that is smoother from one line to the next, each time with other random shifts. That changes the given tables of Seebeck coefficients and conductivities by 2% or less, with a coefficient's size taken as at least 86 μV/K and at most 500.", "The undoped crystal's own electrons and holes change the coefficient by 10 μV/K or more up to 10¹⁸ per cm³ at 900 K, and the second set's often at heavier doping and lower temperature too. Those values hang on the gap, and on giving electrons and holes the same relaxation time.", "The undoped values hang on the gap, and the coefficient above all on the assumption that electrons and holes have the same relaxation time. At 600 and 900 K the two sets disagree even in its sign, so the bands alone don't settle it. At 600 and 900 K they hold only for a perfect crystal, since a real one's defects can outnumber so few carriers. At 300 K so few carriers cross the gap that they aren't given.", "The values without an axis are for grains of all orientations side by side. It can conduct under 5% as well along c as it does at best, so the coefficient there is of little use, and a few carriers of the other sign can set it.", "The highest power factor is sought among the dopings of 10¹⁷ to 10²¹ per cm³ that give the coefficient the carriers' own sign, and leave the Fermi level within 0.5 eV of the gap. At 600 and 900 K it is still rising at one of those limits. At 600 and 900 K its coefficient is under 100 μV/K in size, so the carriers' own conduction of heat would leave a poor thermoelectric.", "The remaining notes are on the crystal's structure and ground state.", "An estimate puts this formula's other structure higher. It rests on a stored DFT result in the DFT code's r²SCAN, shifted by a fit to the scale of the DFT code's r²SCAN+rVV10. Only the shift depends on a structure that a learned potential relaxed.", "At its size, the gap in r²SCAN+rVV10 is typically 20 to 40% too narrow, by our tests, and can be under half the real one."]}, "run_times": {"this_property": ["r²SCAN single point, 2 runs (6 atoms): 5 s (98 k-points) and 9 s (432 k-points) on 4 vCPUs (Intel Xeon).", "r²SCAN single point with band energies, 2 runs (6 atoms, 225 k-points): 8 s (bands at 17 k-points) and 17 s (bands at 179 k-points) on 4 vCPUs (Intel Xeon).", "r²SCAN+SOC single point with band energies, 4 runs (6 atoms, 225 k-points): from 12 s (bands at 50 k-points) to 36 s (bands at 100 k-points) on 16 vCPUs, summing to 97 s.", "r²SCAN+SOC single point with band energies, 2 runs (6 atoms, 225 k-points): 16 s (bands at 14 k-points) and 17 s (bands at 15 k-points) on 4 vCPUs (AMD EPYC).", "Gaussian-process model of a hybrid's correction to the bands, 3 runs: 1 s each on 4 vCPUs (AMD EPYC), summing to 3 s.", "HSE06+SOC single point with band energies, 2 runs (6 atoms, 72 k-points, light settings): 59 s (bands at 16 k-points) and 83 s (bands at 20 k-points) on 16 vCPUs (AMD EPYC).", "BoltzTraP2, band interpolation and Boltzmann transport, 3 runs (6 atoms, 12 bands): from 19 s (296 irreducible k-points) to 22 s (161 irreducible k-points) on 4 vCPUs (AMD EPYC), summing to 63 s.", "Together these used 73 vCPU-minutes."]}}